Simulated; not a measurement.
{"material": "amorphous Ti₈₅Zr₁₅ oxide", "nominal_atomic_percent": {"O": 66.67, "Ti": 28.33, "Zr": 5.0}, "how_its_cells_were_made": "The learned potential PET-MAD-S 1.6 cooled 6 melts of about 99 atoms (starting temperature 2900 to 3200 K) at 64 to 69 K/ps, with its pressure corrected to DFT's, to 45% of their starting temperature, and then to 300 K in a few ps. VASP, in r²SCAN+rVV10 without spin, then relaxed each glass's atoms and volume at 0 K. Springs kept the hot anions from pairing. So fast a quench leaves more disorder than a real glass has, and the composition may really crystallise or unmix.", "cell": "Number 1 of 6. One cell's values scatter about the glass's.", "atoms_in_the_cell": {"O": 66, "Ti": 28, "Zr": 5}, "structure": {"method": "A learned potential's quench, last relaxed in r²SCAN+rVV10 by our DFT code.", "cubic_cell_side_angstrom": 10.511, "positions_angstrom": {"O": [[5.91, 9.19, 3.12], [10.04, 7.87, 7.74], [9.07, 5.64, 7.24], [2.78, 8.31, 1.3], [6.49, 6.32, 3.37], [4.11, 6.08, 2.45], [6.34, 0.52, 5.64], [7.19, 7.51, 1.14], [9.04, 8.61, 2.31], [0.2, 9.34, 4.36], [0.51, 9.89, 9.32], [10.17, 1.82, 1.9], [8.63, 1.54, 5.95], [3.16, 3.03, 5.88], [4.57, 2.98, 8.22], [0.68, 9.92, 1.42], [7.62, 6.72, 9.2], [1.81, 2.46, 8.59], [7.67, 5.06, 1.48], [5.72, 9.61, 0.21], [7.07, 6.89, 6.44], [8.27, 3.16, 2.93], [0.65, 4.03, 1.48], [1.7, 5.24, 6.31], [6.51, 1.16, 8.39], [4.92, 6.98, 0.19], [0.86, 1.49, 4.49], [7.52, 2.47, 10.46], [3.29, 0.7, 7.41], [5.51, 3.92, 2.28], [8.63, 9.44, 6.69], [10.35, 3.24, 6.87], [3.04, 2.85, 0.2], [7.4, 3.72, 7.92], [9.5, 5.32, 0.01], [5.19, 1.67, 10.44], [2.25, 7.98, 9.33], [2.51, 5.74, 0.36], [2.71, 2.86, 2.92], [6.75, 3.76, 4.98], [5.42, 5.13, 6.85], [10.5, 6.85, 5.36], [8.64, 5.14, 5.1], [4.94, 7.63, 8.32], [3.16, 10.44, 9.78], [8.41, 8.03, 4.53], [3.25, 5.18, 8.47], [3.41, 0.32, 4.75], [0.74, 5.46, 8.76], [8.32, 0.15, 0.71], [5.67, 4.59, 10.25], [3.73, 0.34, 1.98], [9.72, 7.92, 10.16], [5.66, 1.36, 3.33], [7.47, 9.39, 9.06], [1.77, 7.14, 3.73], [0.81, 0.5, 6.82], [10.18, 2.93, 9.74], [9.11, 0.75, 8.4], [8.79, 0.48, 3.71], [5.08, 8.71, 5.6], [2.25, 8.4, 6.54], [0.38, 4.09, 4.23], [3.76, 6.28, 5.7], [9.19, 6.16, 2.93], [0.47, 7.19, 1.62]], "Ti": [[2.45, 1.37, 5.81], [7.7, 4.89, 3.51], [5.12, 10.23, 4.49], [0.96, 8.57, 0.33], [10.12, 0.34, 5.14], [9.53, 0.05, 1.99], [5.22, 7.2, 6.54], [10.44, 4.75, 5.83], [5.71, 5.49, 1.43], [6.84, 0.54, 10.13], [0.01, 2.03, 8.16], [3.55, 1.8, 9.15], [9.72, 6.28, 8.86], [2.54, 6.64, 2.06], [0.94, 2.89, 2.96], [3.51, 6.63, 9.52], [6.18, 3.22, 9.23], [7.24, 8.02, 3.03], [7.62, 0.49, 7.06], [9.33, 9.34, 8.69], [8.95, 6.69, 1.14], [10.32, 7.7, 3.53], [3.96, 9.68, 0.76], [8.85, 7.47, 6.21], [3.61, 4.57, 6.77], [7.25, 4.84, 6.54], [6.43, 7.83, 9.77], [2.0, 6.94, 5.57]], "Zr": [[9.02, 3.41, 0.92], [4.33, 2.32, 1.88], [1.47, 4.06, 10.09], [7.32, 1.93, 4.27], [2.11, 9.68, 8.04]]}}, "density": {"method": "The volume that VASP's r²SCAN+rVV10 gave after the learned potential's quench.", "known_error": "It was 4% from the measured density (root mean square) in 45 oxide glasses and dense films.", "g_per_cm3": 4.08}, "thermal_conductivity": {"method": "Calculated by the harmonic theory of Allen and Feldman, in r²SCAN+rVV10 without spin, by our plane-wave PAW DFT code. That relaxed the cell's atoms again at its volume, to 0.003 eV/Å, and found its force constants by perturbation theory, at 500 eV and Γ. They were interpolated to 4×4×4 wavevectors, with the long-ranged forces of the Born charges. A mode's diffusivity sums its couplings to the others by the heat flux, and we gave that sum's delta function a Gaussian's standard deviation of 1.2 meV, which is four spacings of the lower half of the modes. The modes have Bose–Einstein statistics, and the structure is frozen at every temperature. Anharmonicity, the long free paths of sound waves, any electrons' heat and a film's interfaces are left out.", "known_error": "It usually reads low, and it failed its check on films. For about 55 bulk oxide glasses at room temperature, it gave a median 0.8 of the measured value, and 0.65 to 1.1 for eight in ten. About a quarter of those were measured as diffusivities, which we multiplied by our own heat capacities. For 19 oxide and nitride films the median was 0.8 too, but that range was 0.5 to 1.6, and it predicted the changes between one laboratory's films no better than assuming none. In–Zn and In–Ga–Zn oxides read 0.45 to 0.75, and no oxide of Hf or Zr could be checked. Other temperatures are nearly unchecked, and the cold values can be much lower still, as Si₃N₄'s was at 100 K.", "at_300_k_w_per_m_k": 1.14, "along_x_y_and_z_at_300_k_w_per_m_k": [1.14, 1.14, 1.16], "by_temperature_w_per_m_k": {"100 K": 0.51, "150 K": 0.75, "200 K": 0.925, "250 K": 1.05, "300 K": 1.14, "400 K": 1.26, "500 K": 1.33, "600 K": 1.37}}, "dielectric_response": {"method": "Perturbation theory in r²SCAN+rVV10 by our DFT code, on a shifted 2×2×2 mesh, with the ions' part from the harmonic modes at Γ. One soft mode can dominate that part in a cell.", "known_error": "These weren't themselves checked against measurements. In 356 oxide cells both constants were a median 2% above those of a method in VASP, whose static constant erred by about 25% against measured oxides. That one was 1.6 to 1.8 times too high for five of nine films with much La or Zr, and only 0.4 to 0.6 of the four highest measured constants, those of Nb₂O₅, SrTa₂O₆, LaLuO₃ and a bismuth borate.", "electronic_dielectric_constant": 5.33, "static_dielectric_constant": 24.3, "mean_born_charges_e": {"O": -2.61, "Ti": 5.16, "Zr": 5.59}}, "run_times": ["r²SCAN+rVV10 relaxation, perturbation theory with a field and Allen–Feldman sums in our DFT code (99 atoms): 482 s on 16 vCPUs (AMD EPYC)."]}